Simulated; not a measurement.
{"formula": "Cs3ZnMn2Cl9", "space_group": "R3m", "property": "magnetic ground state among collinear orders", "method": {"name": "r²SCAN+U+rVV10 (U = 1.7 eV on Mn)", "program": "dft", "known_error": "On oxides and halides with a U in our tests, it told rightly whether a magnet has a net moment or is an antiferromagnet in 158 of 184, missed measured ordered moments by 0.3 μB on average, and gave an order to 10 of 11 that really have none. Its competing phases and elements may have used any of our builds. Put on one zero, their energies agreed within 0.13 meV per atom in nine of ten, but about one magnetic run in fifty ended in another state."}, "notes": ["The moments are spins alone, and a site's is that within a sphere whose radius is about 0.4 of its atom's shortest bond.", "A label such as Mn1 counts that element's sites, in the structure's order.", "In our tests on five chlorides and bromides, the gap in r²SCAN with a U was up to 1.5 eV too narrow."], "caution": "Some of these results are doubtful; see the notes after them.", "values": {"magnetic_order": "antiferromagnetic", "kind_of_order_is_decided_in_this_method": true, "net_moment_μB_per_formula_unit": 0.0, "site_moments_μB": {"Mn1": [4.47, -4.47], "Mn2": [4.47, -4.47]}, "list_of_orders": [{"order": "the ground state's order (spins opposed in all of the Mn1–Mn2 pairs at 3.17 Å and 2/3 at 7.15 Å)", "energy_meV_per_magnetic_atom": -11.6}, {"order": "spins opposed in all of the Mn1–Mn2 pairs at 3.17 Å and 1/3 at 7.15 Å", "energy_meV_per_magnetic_atom": -11.4}, {"order": "spins opposed in all of the Mn1–Mn2 pairs at 3.17 Å and all at 7.15 Å", "energy_meV_per_magnetic_atom": -10.7}, {"order": "spins opposed in all of the Mn1–Mn2 pairs at 3.17 Å and none at 7.15 Å", "energy_meV_per_magnetic_atom": -10.3}, {"order": "parallel spins", "energy_meV_per_magnetic_atom": 0}]}, "structure": {"cell": {"a": 7.188, "c": 26.944}, "sites": [["Cs", "3a", 0, 0, 0], ["Cs", "3a", 0, 0, 0.2206], ["Cs", "3a", 0, 0, 0.4405], ["Zn", "3a", 0, 0, 0.6056], ["Mn", "3a", 0, 0, 0.7205], ["Mn", "3a", 0, 0, 0.8368], ["Cl", "9b", 0.1604, 0.8396, 0.7778], ["Cl", "9b", 0.1636, 0.8364, 0.5545], ["Cl", "9b", 0.1752, 0.8248, 0.3283]], "relaxed_in": "r²SCAN+U+rVV10 (U = 1.7 eV on Mn)", "starting_structure": "a calculated one, made by putting other elements into a structure from the Materials Project or the Crystallography Open Database and relaxing it with the learned potential PET-OMat"}, "ground_state": {"method": "r²SCAN+U+rVV10", "program": "dft", "energy_above_hull_meV_per_atom": 8}, "notes_on_the_results": {"notes": ["By their coarse meshes of k-points, the list's energies can be several meV off.", "Spins are opposed in all of the Mn1–Mn2 pairs at 3.14 Å.", "This is the lowest state found from eight collinear starts. The list's distances and energies, per Mn, are from rougher runs with fewer k-points, on the structure relaxed from parallel spins. With the two compared states relaxed and with the full k-points, this state lies 12.3 meV per Mn below parallel spins. The list leaves out further states, from −1.5 up."]}}